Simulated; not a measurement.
{"formula": "RbFe3(SeO4)2(OH)6", "space_group": "R-3m", "property": "band gap and magnetic moments under pressure", "method": {"name": "r²SCAN+U (U = 2.5 eV on Fe), from cells of slightly less and more volume with the shape and atoms relaxed, at 0 K", "program": "dft", "known_error": "In our tests of r²SCAN on nine mostly stiff crystals without moments, the gap's dE/d ln V was on average 1.0 eV from the measured one and its dE/dP 7 meV per GPa, though a soft crystal's error per GPa can be many times that, and those tests say nothing of a magnet's slopes."}, "notes": ["The remaining notes are on the crystal's structure and ground state.", "In our tests on oxides, the gap in r²SCAN with a U missed measured ones by 0.5 eV on average, and was about as often too wide as too narrow.", "r²SCAN+U can choose the wrong magnetic order, or give one to a crystal that really has none."], "caution": "The crystal's structure or ground state is in some doubt; see the notes after the results.", "values": {"gap_slope_with_pressure_meV_per_GPa": -24.0, "gap_slope_with_log_volume_eV": 1.04, "least_direct_gap_slope_with_log_volume_eV": 1.16, "log_moment_slope_with_log_volume": 0.04, "hydrostatic_bulk_modulus_GPa": 43.5}, "structure": {"cell": {"a": 7.447, "c": 17.937}, "sites": [["Rb", "3a", 0, 0, 0], ["Fe", "9d", 0.5, 0, 0.5], ["H", "18h", 0.1392, 0.8608, 0.55], ["Se", "6c", 0, 0, 0.3089], ["O", "6c", 0, 0, 0.3998], ["O", "18h", 0.1204, 0.8796, 0.7227], ["O", "18h", 0.1265, 0.8735, 0.1408]], "relaxed_in": "r²SCAN+U (U = 2.5 eV on Fe)", "starting_structure": "a measured one from the Crystallography Open Database"}, "ground_state": {"method": "r²SCAN+U", "program": "dft", "energy_above_hull_meV_per_atom": 0, "band_gap_eV": 2.24, "magnetic_order": "ferrimagnetic", "kind_of_order_is_decided_in_this_method": false}, "notes_on_the_results": {"notes": ["With 2% less and more volume (steps of 0.02 in ln V), and the shape and atoms relaxed, in the same magnetic order, the pressure changes by +0.94 and −0.80 GPa, which is a bulk modulus of 43.5 GPa. Each 1% of volume changes a by 0.16% and c by 0.69%.", "The r²SCAN+U gap changes by −21 meV when squeezed and by +21 meV when stretched, so dE/d ln V is 1.04 eV and dE/dP is −24.0 meV per GPa.", "The least direct gap changes by −24 meV when squeezed and by +22 meV when stretched, so its dE/d ln V is 1.16 eV and its dE/dP is −26.6 meV per GPa.", "The integral of the spin density's size, which is 0.55 μB per atom, changes by −0.08% when squeezed and by +0.08% when stretched, so d ln m/d ln V is 0.04. The net moment doesn't change.", "The remaining notes are on the crystal's structure and ground state.", "The magnetic order is undecided, since the lowest states are too close to rank with confidence.", "The gap depends on the order: in r²SCAN+U and on the same k-points, another state, with opposed spins and no net moment, has a gap that is 0.34 eV wider.", "A non-collinear magnetic order, of which none was calculated, is likely to be lower.", "In its magnetic order, a distortion shifts atoms by up to 0.01 Å, which is averaged out in the structure that is given."]}, "run_times": {"this_property": ["r²SCAN+U relaxation in a fixed cell, 7 runs (26 atoms, 5×5×5 k-mesh, spin-polarised): from 31 s (2 steps) to 60 s (6 steps) on 16 vCPUs (AMD EPYC), summing to 5.1 min.", "r²SCAN+U single point with band energies, 3 runs (26 atoms, 5×5×5 k-mesh, bands at 28 k-points, spin-polarised): 23 to 26 s each on 16 vCPUs (AMD EPYC), summing to 74 s.", "Together these used 1.7 vCPU-hours."]}}